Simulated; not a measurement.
{"formula": "Co2MnSe4", "space_group": "Fd-3m", "property": "electric field gradients and quadrupole couplings", "method": {"name": "r²SCAN", "program": "dft", "known_error": "In our tests on 74 crystals, none a known magnet or with a U, 83 quadrupole couplings lay typically 10% from the measured ones, but small ones can be far off, and in four salts with nearly degenerate d orbitals Fe's Mössbauer splittings were mostly 1.6 to 3 times too large."}, "notes": ["The gradients are for atoms at rest. Vzz is the tensor's principal value of largest size. A coupling is the size of eQVzz/h, for the isotope's tabulated quadrupole moment Q (Stone, IAEA, INDC(NDS)-0833, 2021).", "The gradients are those of the magnetic state, whose order, uneven filling of the orbitals or slight distortion can give a site a gradient or an asymmetry that the structure's symmetry forbids. Where it makes a site's atoms differ, the largest is given. An NQR line leaves out the hyperfine field of that order, which would split it.", "The remaining notes are on the crystal's structure and ground state.", "r²SCAN can choose the wrong magnetic order, or give one to a crystal that really has none."], "caution": "The crystal's structure or ground state is in some doubt; see the notes after the results.", "values": {"sites": {"Co": {"Vzz_1e21_V_per_m2": -1.71, "asymmetry": 0.0, "Vzz_axis": "along ⟨111⟩", "isotope": "59Co", "quadrupole_coupling_size_MHz": 17.4, "highest_NQR_line_MHz": 3.72}, "Mn": {"Vzz_1e21_V_per_m2": 0.0}, "Se": {"Vzz_1e21_V_per_m2": -1.23, "asymmetry": 0.0}}}, "structure": {"origin_choice": 2, "cell": {"a": 10.179}, "sites": [["Co", "16c", 0, 0, 0], ["Mn", "8b", 0.375, 0.375, 0.375], ["Se", "32e", 0.2349, 0.2349, 0.2349]], "relaxed_in": "r²SCAN", "starting_structure": "a calculated one from the Alexandria database"}, "ground_state": {"method": "r²SCAN", "program": "dft", "energy_above_hull_meV_per_atom": 28, "magnetic_order": "antiferromagnetic"}, "notes_on_the_results": {"notes": ["Among the atoms of Co, Vzz lies along 4 different directions.", "By Löwdin's projections, Co's d orbitals hold 7.80 electrons, and dxy + dx²−y² − (dxz + dyz)/2 − dz² is −0.01, with z along the axis of Vzz. These counts move charge from anions to cations, so they compare only between sites with like neighbours, and to about 0.03 electron. A positive imbalance makes Vzz more positive, but uneven p orbitals, which aren't counted, often outweigh it.", "The remaining notes are on the crystal's structure and ground state.", "Without a U, the gap in r²SCAN of a compound with moments on an open d shell can be several times too narrow."]}, "run_times": {"this_property": ["r²SCAN single point with electric field gradients (14 atoms, 5×5×5 k-mesh, spin-polarised): 66 s on 4 vCPUs (AMD EPYC).", "r²SCAN single point (14 atoms, 5×5×5 k-mesh, spin-polarised): 73 s on 4 vCPUs (AMD EPYC).", "Together these used 9.3 vCPU-minutes."]}}